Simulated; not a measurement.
{"formula": "ZrGaSb", "space_group": "Fdd2", "property": "electric field gradients and quadrupole couplings", "method": {"name": "r²SCAN", "program": "dft", "known_error": "In our tests on 74 crystals, 83 quadrupole couplings of various elements lay typically 10% from the measured ones, and within 25% four times in five, though small ones can be far off."}, "notes": ["The gradients are for atoms at rest. Vzz is the tensor's principal value of largest size. A coupling is the size of eQVzz/h, for the isotope's tabulated quadrupole moment Q (Stone, IAEA, INDC(NDS)-0833, 2021).", "Spin–orbit coupling is left out, which can move the gradients at and beside Sb. In our tests it moved some heavy elements' by next to nothing, and Bi's in Bi₂Se₃ by over half."], "caution": "Some of these results are doubtful; see the notes after them.", "values": {"sites": {"Zr": {"Vzz_1e21_V_per_m2": -2.56, "asymmetry": 0.08, "isotope": "91Zr", "quadrupole_coupling_size_MHz": 10.9, "highest_NQR_line_MHz": 3.27}, "Ga": {"Vzz_1e21_V_per_m2": -7.2, "asymmetry": 0.69, "isotope": "69Ga", "quadrupole_coupling_size_MHz": 29.8, "highest_NQR_line_MHz": 16.0}, "Sb": {"Vzz_1e21_V_per_m2": -18.5, "asymmetry": 0.54, "Vzz_axis": "at 63° to its shortest bond (to Ga)", "isotope": "121Sb", "quadrupole_coupling_size_MHz": 243, "highest_NQR_line_MHz": 69.2}}}, "structure": {"cell": {"a": 5.493, "b": 9.614, "c": 9.335}, "sites": [["Zr", "8a", 0, 0, 0], ["Ga", "8a", 0, 0, 0.3269], ["Sb", "8a", 0, 0, 0.6613]], "relaxed_in": "r²SCAN", "starting_structure": "a calculated one from the Alexandria database"}, "ground_state": {"method": "r²SCAN", "program": "dft", "energy_above_hull_meV_per_atom": 90, "magnetic_order": "none"}, "notes_on_the_results": {"notes": ["By Löwdin's projections, Sb's p orbital along the axis of Vzz holds 1.19 electrons, and the two across it 1.06 each on average. These counts move charge from anions to cations, so they compare only between sites with like neighbours, and to about 0.03 electron. In our tests an imbalance of under 0.2 electron followed the gradient poorly.", "At Zr and Ga, a coarser mesh of k-points may change the gradient by up to a quarter, or by 0.04 × 10²¹ V/m² where it is small."]}, "run_times": {"this_property": ["r²SCAN single point with electric field gradients, 2 runs (6 atoms): 14 s (12×12×12 k-mesh) and 24 s (15×15×15 k-mesh) on 16 vCPUs (AMD EPYC).", "r²SCAN single point (6 atoms, 9×9×9 k-mesh): 31 s on 4 vCPUs (AMD EPYC).", "Together these used 12 vCPU-minutes."]}}